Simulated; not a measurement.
{"formula": "NiTi2O5", "space_group": "Cmcm", "property": "Bader charges", "method": {"name": "r²SCAN+U (U = 2.4 eV on Ni and 1.4 eV on Ti), with Bader's analysis of the density", "program": "our DFT code", "known_error": "In our tests on over 100 crystals, our DFT code's and VASP's mean charges of an element differed by 0.01 e in the median, and by about 0.3 e at most, in perchlorates, where our DFT code's match a calculation with all the electrons."}, "notes": ["Sites are numbered by element in the order of the structure's list, and are given only where an element's atoms differ by 0.05 e or more.", "A Bader charge is not an oxidation state: in a salt it's usually smaller, and in an alloy it also counts how the atoms share the space.", "Our own script averages the atoms' charges, and gives any maximum of the density on a bond between two like atoms of a non-metal or metalloid to those atoms.", "The remaining notes are on the crystal's structure and ground state.", "In our tests on oxides of divalent Mn or Ni, the gap in r²SCAN with a U was mostly too narrow, by up to 1.8 eV.", "r²SCAN+U can choose the wrong magnetic order, or give one to a crystal that really has none."], "values": {"mean_charges_e": {"Ni": 1.38, "Ti": 2.38, "O": -1.23}, "charges_of_unlike_sites_e": {"O1": -1.28, "O2": -1.16, "O3": -1.27}, "mean_basin_volumes_Å3": {"Ni": 9.4, "Ti": 7.0, "O": 13.4}}, "structure": {"cell": {"a": 3.789, "b": 9.612, "c": 9.963}, "sites": [["Ni", "4c", 0, 0.1941, 0.25], ["Ti", "8f", 0, 0.1354, 0.5678], ["O", "4c", 0, 0.7758, 0.25], ["O", "8f", 0, 0.0468, 0.1128], ["O", "8f", 0, 0.3153, 0.0624]], "relaxed_in": "r²SCAN+U (U = 2.4 eV on Ni and 1.4 eV on Ti)", "starting_structure": "a calculated one from the Open Quantum Materials Database"}, "ground_state": {"method": "r²SCAN+U", "program": "our DFT code", "energy_above_hull_meV_per_atom": 34, "magnetic_order": "antiferromagnetic"}, "run_times": {"this_property": ["Our DFT code, r²SCAN+U single point with Bader charges (16 atoms, 240 k-points, spin-polarised): 58 s on 16 vCPUs (AMD EPYC)."]}}